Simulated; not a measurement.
{"formula": "FeNi2", "space_group": "C2/m", "property": "surface energy and work function", "of": {"face": "(3 1 0)", "termination": "FeNi2, with FeNi2 at 2.04 Å beneath it as cut"}, "method": {"name": "r²SCAN on a slab", "program": "dft", "known_error": "In our r²SCAN tests on four faces of Fe and Ni, work functions were 0.25 to 1.0 eV too low, and Fe's mean surface energy matched measurement; other magnets' are untested."}, "notes": ["The slab was started in the crystal's magnetic order, and no other was tried at the face.", "The surface stress is rough: in our test on one face of a metal, it went from 0.8 to 1.9 N/m with the mesh and the thickness.", "The moments are sizes, for each element's outermost atoms, however deep those lie. Each is within a sphere whose radius is about 0.4 of its atom's shortest bond, so a change in that bond at the face changes the value by that alone.", "The cut breaks 30.9 Fe–Ni (2.46 to 2.56 Å), 21.6 Ni–Ni (2.49 to 2.55 Å) and 3.1 Fe–Fe (2.63 Å) bonds per nm², for the two new faces together.", "The slab is bare and stoichiometric. A learned potential (PET-OMat) chose its cut and starting positions, from which r²SCAN relaxed it. A reconstruction may have been missed, and no other thickness was tried.", "The remaining notes are on the crystal's structure and ground state.", "r²SCAN puts the magnetic metals Cr, Fe and Co too low in energy beside many of their compounds, so one that has been made can seem unstable, most of all where that element is among its competing phases.", "r²SCAN can give a metal moments that are too large, or that the real one lacks, and can choose the wrong order."], "structure": {"cell": {"a": 7.839, "b": 3.545, "c": 4.971, "beta": 106.89}, "sites": [["Fe", "4i", 0.3406, 0, 0.1814], ["Ni", "2a", 0, 0, 0], ["Ni", "2c", 0, 0, 0.5], ["Ni", "4i", 0.3319, 0, 0.6742]], "relaxed_in": "r²SCAN", "starting_structure": "a calculated one from the Alexandria database", "slab": {"atoms": 36, "thickness_A": 12.3, "surface_cell": {"a": 4.97, "b": 6.61, "gamma": 80.1}}}, "values": {"surface_energy_J_per_m2": 2.21, "work_function_eV": 4.98, "tensile_surface_stress_averaged_over_directions_N_per_m": 2.3, "outer_atoms_move_out_from_slab_middle_A": {"Fe": -0.01, "Ni": -0.06}, "moment_within_spheres_of_topmost_atoms_μB": {"Fe": 3.22, "Ni": 0.83}, "their_moment_within_spheres_in_the_crystal_μB": {"Fe": 3.11, "Ni": 0.79}}, "ground_state": {"method": "r²SCAN", "program": "dft", "energy_above_hull_meV_per_atom": 23, "magnetic_order": "ferromagnetic"}, "notes_on_the_results": {"notes": ["The remaining notes are on the crystal's structure and ground state.", "Another structure of this formula, one from Alexandria in space group I4_1/amd, lies 8 meV per atom below the crystal."]}, "run_times": {"this_property": ["The learned potential PET-OMat, first guess at the structure, which DFT may not use (6 atoms): 16 s on 4 vCPUs (AMD EPYC).", "The learned potential PET-OMat, screening and relaxations of candidate slabs, 3 runs (at most 96 atoms): from 20 s (1 face) to 2.0 min (14 faces) on 16 vCPUs (Intel Xeon), summing to 2.7 min.", "r²SCAN relaxation in a fixed cell, 4 runs (spin-polarised, cell with vacuum, 4 steps): from 55 s (18 atoms, 88 k-points) to 2.6 min (36 atoms, 48 k-points) on 16 vCPUs (Intel Xeon), summing to 7.8 min.", "r²SCAN single point, 8 runs (spin-polarised): from 37 s (6 atoms, 3,584 k-points) to 3.1 min (36 atoms, 99 k-points, cell with vacuum) on 16 vCPUs (Intel Xeon), summing to 13 min.", "Together these used 6.3 vCPU-hours.", "These runs were for 4 cuts of its faces together."]}}